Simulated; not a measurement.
{"formula": "Pb2ZnF6", "space_group": "P4_2/ncm", "property": "band gap under pressure", "method": {"name": "r²SCAN, from cells of slightly less and more volume with the shape and atoms relaxed, at 0 K", "program": "dft", "known_error": "In our tests of r²SCAN on nine mostly stiff crystals without moments, the gap's dE/d ln V was on average 1.0 eV from the measured one and its dE/dP 7 meV per GPa, though a soft crystal's error per GPa can be many times that."}, "notes": ["The slopes leave out spin–orbit coupling, which can change them.", "The remaining notes are on the crystal's structure and ground state.", "Without spin–orbit coupling, the gap in r²SCAN of a halide of Tl or Pb is typically about 10% too narrow.", "With spin–orbit coupling a gap in r²SCAN is usually too narrow, so it needn't be nearer the real one than the gap without."], "caution": "Some of these results are doubtful; see the notes after them.", "values": {"gap_slope_with_pressure_meV_per_GPa": 26.0, "gap_slope_with_log_volume_eV": -1.6, "least_direct_gap_slope_with_log_volume_eV": -1.6, "hydrostatic_bulk_modulus_GPa": 61.4}, "structure": {"origin_choice": 2, "cell": {"a": 5.645, "c": 15.942}, "sites": [["Pb", "8i", 0.0101, 0.0101, 0.1556], ["Zn", "4c", 0, 0, 0.5], ["F", "4a", 0.75, 0.25, 0], ["F", "4b", 0.75, 0.25, 0.75], ["F", "4e", 0.25, 0.25, 0.2579], ["F", "4e", 0.25, 0.25, 0.4662], ["F", "8i", 0.0542, 0.0542, 0.6219]], "relaxed_in": "r²SCAN", "starting_structure": "a calculated one from the Materials Project"}, "ground_state": {"method": "r²SCAN", "program": "dft", "energy_above_hull_meV_per_atom": 0, "band_gap_eV": 4.41, "band_gap_with_spin_orbit_eV": 4.06, "magnetic_order": "none"}, "notes_on_the_results": {"notes": ["With 2% less and more volume (steps of 0.02 in ln V), and the shape and atoms relaxed, the pressure changes by +1.28 and −1.17 GPa, which is a bulk modulus of 61.4 GPa. Each 1% of volume changes a by 0.20% and c by 0.60%.", "The r²SCAN gap changes by +31 meV when squeezed and by −33 meV when stretched, so dE/d ln V is −1.60 eV and dE/dP is 26.0 meV per GPa.", "The gap stays direct, so the least direct gap has nearly the same slope.", "A small strain leads to a lower energy, so the structure may be unstable, and these results are for it with its symmetry kept.", "The remaining notes are on the crystal's structure and ground state.", "The ground state's band edges weren't searched for again with spin–orbit coupling, so its gap with that may be too wide."]}, "run_times": {"this_property": ["r²SCAN relaxation in a fixed cell, 5 runs (36 atoms, 100 k-points): from 12 s (1 step) to 35 s (5 steps) on 16 vCPUs (AMD EPYC), summing to 1.9 min.", "r²SCAN single point with band energies, 3 runs (36 atoms, 16 k-points, bands at 20 k-points): 9 to 11 s each on 16 vCPUs (AMD EPYC), summing to 29 s.", "Together these used 38 vCPU-minutes."]}}